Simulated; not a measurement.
{"property": "XPS core-level shifts at a defect", "host": "4H-SiC", "formula": "SiC", "space_group": "P6_3mc", "defect": "Si on a site of C next to an interstitial N", "symbol": "Si_C–N_i(+1)", "charge": 1, "series": ["Core-level shifts of N in 4H-SiC", "Core-level shifts of the host's atoms around an interstitial guest next to Si on a site of C in 4H-SiC"], "method": "Every value is calculated by DFT, and not measured, in the plane-wave PAW program VASP 6.6.1. The cell has 160 sites, on a lattice from r²SCAN in our DFT code, with one mean-value k-point, a cutoff of 410 eV and the PAW files C, N and Si_GW. The start is the lowest state of this charge in an earlier search of many sites, shapes and spins, in r²SCAN and HSE06. Its relaxation is in the meta-GGA r²SCAN, as a closed shell. That state's bonds, charges and core levels are used to choose at most three atoms, within 5.5 Å of the defect. On that structure, r²SCAN, the screened hybrid HSE06 and the GGA PBEsol give each one's binding energy as the difference of two total energies (ΔSCF), without and with a whole core hole. Its electron leaves the cell, the valence electrons relax, and the atoms and the other core electrons are held. The hole has no spin, and there is no spin–orbit coupling. Such an energy holds a constant of the PAW file, so only its shift is given, from a reference in the same supercell. Our own code aligns each cell with the perfect one by its far atoms' core levels, and takes out the potential of a charged defect's images, as Kumagai and Oba's point charges (Phys. Rev. B 89, 195205) in the crystal's calculated static permittivity. Bader charges are from critic2, with the smooth valence density summed in the whole density's basins, so they can differ from all-electron ones. The warm-ups start from neutral atoms' density, which in a charged cell draws a harmless warning from VASP's mixer (BRMIX).", "definitions": "A positive shift is to a higher binding energy. It's that between two peaks of one sample, with one Fermi level, in the limit of few defects. A defect that moves the Fermi level also moves all the peaks together, which isn't counted. A charged defect's own potential is counted, with no screening by free carriers or by a nearby defect of the other sign. The initial-state part is from the Kohn–Sham core level in the ground state, and the screening part is the rest, which is negative where the electrons screen the hole better than at the reference. The final state is the one that an SCF with a closed shell reached, and there are no satellites, widths or intensities. Few atoms lie beside a dilute defect, so a shift doesn't show that its peak could be seen. A small v is a vacancy.", "lab_check": "This method missed its lab check, whose mark was a mean miss of 25%. On 36 shifts of a host's atom with one or two known bonds changed, r²SCAN's mean miss was 0.63 eV, or 56% of the measured shifts' mean size (59% in HSE06 and 52% in PBEsol). Of the 34 that were measured at 0.3 eV or more, it gave 33 the right sign and 1 almost no shift, but it gave the smaller shift of Si–H in silicon the wrong sign. All are lines of O, C, Si, Ge or As, so no metal's line was checked, and none was measured at a lone defect in a bulk crystal. They are of the same bond at a surface, at an interface or in a film, where its strain, screening and charge differ. Our shift was too large in 13 of the 14 where our defect was charged (mostly O–H), and too small in 15 of the 22 where it was neutral. On 6 shifts between two forms of a guest, mostly in heavily doped or implanted samples, r²SCAN's mean miss was 2.55 eV (89%), with every sign right. Most of that miss is from two shifts in SiO₂ between forms of opposite charge, which it made about 2.5 times too large.", "known_error": "In our tests in r²SCAN, a cell about twice as large moved 35 shifts at 16 charged defects by a mean 0.02 eV (1.5% of their mean size) and at most 0.08, and 12 shifts at 6 neutral ones by a mean 0.04 eV (6%) and at most 0.15, at a deep defect in silicon. A cutoff of 600 eV with harder PAW files for the light elements moved 20 shifts by a mean 0.01 eV (0.7%). Like atoms' core levels in the perfect cells differ by up to 0.04 eV, and mostly by under 0.01, so a shift of under 0.1 eV means little. Searching 61 defects again, with three times the random moves, found a lower state at 7 of their 183 stable charges (4%).", "notes": ["In our tests on a few gas molecules, the frozen core of this PAW file for Si made Si 2p shifts about 10% larger than all-electron ΔSCF's in PySCF with bonds to F or Cl, and about 20% with bonds to O."], "lines": [{"line": "N 1s", "atom": "N1", "which": "the defect's own N", "neighbours_in_r²SCAN": "3 Si at 1.68 to 1.69 Å", "against": "the line of N_C(+1) in the same crystal", "shift_eV": {"r²SCAN": -2.51, "HSE06": -2.56, "PBEsol": -2.32}, "agreement_between_methods": "The three methods agree on the sign. They span 0.24 eV, or 10% of their mean size.", "parts_in_r²SCAN_eV": {"initial_state": -2.75, "screening": 0.24}, "alignment_and_images_included_in_r²SCAN_eV": 0.1, "reference_sites_in_r²SCAN": [{"neighbours": "4 Si at 1.91 to 1.92 Å", "Bader_charge_e": -2.29}]}, {"line": "Si 2p", "atom": "Si2", "which": "part of the defect itself, on no site of Si's own or sharing one", "neighbours_in_r²SCAN": "1 N at 1.68 Å, 1 C at 2.08 Å and 3 Si at 2.11 to 2.29 Å", "against": "the mean line of Si's sites in the perfect crystal", "shift_eV": {"r²SCAN": -0.53, "HSE06": -0.46, "PBEsol": -0.42}, "agreement_between_methods": "The three methods agree on the sign. They span 0.11 eV, or 23% of their mean size.", "parts_in_r²SCAN_eV": {"initial_state": -0.27, "screening": -0.26}, "alignment_and_images_included_in_r²SCAN_eV": 0.44, "reference_sites_in_r²SCAN": [{"share": 0.5, "neighbours": "4 C at 1.88 to 1.89 Å", "Bader_charge_e": 2.74, "shift_from_the_mean_eV": -0.02}, {"share": 0.5, "neighbours": "4 C at 1.89 to 1.90 Å", "Bader_charge_e": 2.73, "shift_from_the_mean_eV": 0.02}]}, {"line": "C 1s", "atom": "C5", "which": "of the C at and around the defect, the one with the largest initial-state shift, which is on or near a site of its own, 2.1 Å from the nearest part of the defect", "neighbours_in_r²SCAN": "5 Si at 1.95 to 2.10 Å", "against": "the line of C on the same kind of site in the perfect crystal", "shift_eV": {"r²SCAN": 1.62, "HSE06": 1.65, "PBEsol": 1.55}, "shift_from_the_mean_line_of_all_its_sites_eV": {"r²SCAN": 1.59, "HSE06": 1.62, "PBEsol": 1.52}, "agreement_between_methods": "The three methods agree on the sign. They span 0.10 eV, or 6% of their mean size.", "parts_in_r²SCAN_eV": {"initial_state": 1.9, "screening": -0.28}, "alignment_and_images_included_in_r²SCAN_eV": 0.43, "reference_sites_in_r²SCAN": [{"is_this_atom's": true, "share": 0.5, "neighbours": "4 Si at 1.88 to 1.90 Å", "Bader_charge_e": -2.73, "shift_from_the_mean_eV": -0.03}, {"share": 0.5, "neighbours": "4 Si at 1.89 Å", "Bader_charge_e": -2.73, "shift_from_the_mean_eV": 0.03}]}], "structure_in_r²SCAN": {"shape": "One N lies 0.91 Å from a 4-fold site of C, with 3 Si at 1.68 to 1.69 Å. One Si lies 0.99 Å from a 4-fold site of C, with 1 N at 1.68 Å, 2 C at 2.08 to 2.46 Å and 3 Si at 2.11 to 2.29 Å. Those two atoms are 1.68 Å apart. The site of C that holds N and Si is of kind 1 of 2, which has 4 Si at 1.88 to 1.90 Å in the perfect crystal.", "largest_force_eV_per_Å": 0.02, "triplet_above_the_closed_shell_at_this_structure_and_k_point_eV": 1.62, "nearest_and_most_shifted_atoms": {"columns": "atom, x, y and z (Å from the defect's middle), and initial-state shift (eV; C 1s, N 1s and Si 2p) from its own site in the perfect crystal, or for one of the defect's own atoms from its reference", "rows": ["N1 0.786 -0.018 0.293 -2.75", "Si2 -0.786 0.018 -0.292 -0.27", "Si3 1.800 1.269 0.693 +0.36", "Si4 0.418 -1.576 0.835 +0.77", "C5 -1.347 -1.967 -0.050 +1.90", "Si6 -1.821 1.510 0.776 -0.24", "Si7 -0.041 0.421 -2.296 +0.04", "C8 -3.194 0.473 -0.060 +0.64", "C9 3.296 0.425 -0.017 +0.03", "C10 1.762 -2.394 -0.038 +0.17", "C11 1.643 1.334 2.550 +0.21", "Si12 -3.061 -1.281 0.615 +0.71", "C13 0.102 -1.394 2.615 +0.40", "Si14 3.230 -1.365 0.592 +0.34", "Si15 -1.446 -2.192 -1.989 +0.56", "Si16 -3.067 0.475 -1.987 +0.46", "C17 1.591 3.015 -0.016 +0.54", "C18 1.584 1.308 -2.565 +0.58", "Si19 -1.424 -3.963 0.609 +1.09"]}, "references": {"N_C(+1)": "One N lies on a 4-fold site of C, with 4 Si at 1.91 to 1.92 Å. The site of C that holds N is of kind 1 of 2, which has 4 Si at 1.88 to 1.90 Å in the perfect crystal."}, "primitive_cell_Å": ["3.0779 0.0000 0.0000", "-1.5390 2.6655 0.0000", "0.0000 0.0000 10.0772"], "supercell_matrix": [[0, 4, 0], [2, -1, -1], [-5, -2, 0]], "nearest_image_Å": 12.3}, "run_times": ["r²SCAN relaxation in VASP, with core levels and a triplet's single point, 2 runs (160 to 161 atoms): 218 to 338 s each on 16 vCPUs (AMD EPYC).", "r²SCAN relaxation of the perfect cell in VASP, with core levels and Bader charges (160 atoms): 369 s on 16 vCPUs (AMD EPYC).", "r²SCAN single point in VASP, and its Bader charges in critic2, 3 runs (160 to 161 atoms): 228 to 287 s each on 16 vCPUs (AMD EPYC).", "r²SCAN single points without a core hole and with each, in VASP, from a semilocal warm-up, 4 runs (160 to 161 atoms): 234 to 752 s each on 16 vCPUs (AMD EPYC, Intel Xeon).", "HSE06 single point without a core hole, in VASP, from a semilocal warm-up, 3 runs (160 to 161 atoms): 651 to 729 s each on 16 vCPUs (AMD EPYC).", "HSE06 single point with a core hole, in VASP, from a semilocal warm-up, 8 runs (160 to 161 atoms): 397 to 755 s each on 16 vCPUs (AMD EPYC, Intel Xeon).", "PBEsol single points without a core hole and with each, in VASP, from a semilocal warm-up, 4 runs (160 to 161 atoms): 180 to 382 s each on 16 vCPUs (AMD EPYC).", "PBEsol single point without a core hole, in VASP, from a semilocal warm-up (160 atoms): 72 s on 16 vCPUs (AMD EPYC)."]}